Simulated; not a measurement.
{"subject": "a clean grain boundary", "material": "Ta (bcc)", "boundary": "Σ3 (77-2)/(1 1 10)[1-10] asymmetric tilt boundary", "method": "Plane-wave PAW DFT in our DFT code, at 0 K, without vibrations or spin–orbit coupling. The cell is a periodic bicrystal of 81 atoms, with two equivalent boundaries about 13 Å apart. r²SCAN relaxed its atoms (to 0.01 eV/Å, from a shaken start in place of the program's test for saddles) and its third vector, with the other two held at r²SCAN's bulk lattice. The boundary's energy is the bicrystal's excess over the perfect crystal, on the same k-points in the plane. The work of separation is the energy to part one boundary into two faces in the same repeat, so it has no plastic work and no larger reconstruction. The faces are as the cut leaves them, and may keep part of the boundary. r²SCAN relaxed the faces on a coarser mesh, and their energy is on the bicrystal's. The values in PBEsol and RPBE are single points on r²SCAN's structures, scaled evenly to each method's own bulk volume. The bicrystal's mesh has 60 k-points, a Gaussian smearing of 0.15 eV is extrapolated to none, and the smooth cutoff's middle is 450 eV in r²SCAN, 450 eV in PBEsol and 450 eV in RPBE. The search for lower electronic states was on for these energies.", "search": "Potentials only proposed the structures. 928 trials, many with annealing, varied the grains' slide and the boundary's number of atoms, in repeats of up to 2 coincidence cells. Most ran on the learned potential NEP89, and the learned potential PET-MAD ranked the best. The first two searches, which were independent, ended on the same energy. r²SCAN relaxed 3 candidates, and this is the lowest that ended soundly, or the simplest within 0.003 J/m² plus 0.7% of it. The cut is the weakest that the potential found among 73 flat and wavy ones, with the two weakest compared in r²SCAN.", "lab_check": "This sort missed its lab check, of clean boundaries in metals. The median of three of our higher-energy boundaries stood for a polycrystal. The energies were measured hot, and ours are at 0 K. Works of separation are unchecked.", "our_tests": "These are of samples from all our crystals. Of 62 boundaries searched again, about three times as long and from other seeds, 4 fell by 3 to 5% in energy and no other by over 1%. In 30, grains 1.7 times as thick changed the energy by 1.3% on average (at most 6.5%), and the excess volume by 0.03 Å (10% of its mean). Relaxing 13 again, with no symmetry and the program's own tolerances and test for saddles, left 12 within 0.5%, while one grain of the other transformed. On six, VASP's r²SCAN was within 3% of our DFT code's in the work of separation, and in the energy within 4%, or 0.003 J/m² for a twin of 0.02.", "geometry": {"disorientation_deg": 60.0, "lower_grain's_directions": {"x": "[1-10]", "y": "[-1-1-7]"}, "r²SCAN_lattice_constants_A": [3.305, 3.305, 3.305], "in_series": ["the misorientation of the (111) twin, on other planes through [1-10], at 46.7° (the plane's inclination to (111))"]}, "boundary_energy_J_m2": {"r²SCAN": 1.065, "PBEsol": 1.103, "RPBE": 0.999}, "work_of_separation_J_m2": {"r²SCAN": 4.53, "PBEsol": 4.63, "RPBE": 3.88}, "agreement": "The methods agree on the sign of the boundary's energy, and span 10% of r²SCAN's value. The methods agree on the sign of the work of separation, and span 17% of r²SCAN's value.", "r²SCAN_plain_faces": {"about": "r²SCAN relaxed the perfect crystal's slab, 14 Å thick or more and in its smallest repeat, at the flat cut on this plane that the potential found weakest. Where the grains' planes differ, it's the mean of their two slabs. The work to those faces is the work of that cleaving less the boundary's energy.", "work_of_cleaving_the_perfect_crystal_J_m2": 5.6, "work_of_separation_to_those_faces_J_m2": 4.54}, "r²SCAN_form": {"about": "A bond joins atoms within 3.99 Å. An atom is disturbed if its nearest shells, of twelve or more atoms, lie, as a root mean square, over a tenth of the shortest bond from their places in either grain. A hole's radius is the distance from its middle to the nearest nucleus. Counts are for one boundary.", "excess_volume_A3_per_A2": 0.12, "repeat_in_coincidence_cells": 1, "repeat's_area_A2": 55.2, "the_boundary's_plane_is": "no mirror or glide plane", "disturbed_atoms_per_nm2": 21.8, "net_bonds_missing_per_nm2": 0.0, "bonds_cut_in_separation_per_nm2": 56.2, "shortest_distances_A": {"bicrystal": {"Ta–Ta": 2.54}, "bulk": {"Ta–Ta": 2.86}}, "roomiest_hole's_radius_A": {"bicrystal": 2.06, "bulk": 1.85}}, "r²SCAN_sites": {"about": "The 12 most disturbed of the boundary's unlike sites, and then the bulk's.", "columns": ["element", "height_over_the_boundary_A", "in_each_repeat", "bonds", "shortest_bond_A", "mean_bond_A", "voronoi_volume_A3", "bader_charge_e"], "rows": [["Ta", -0.02, 1, 12, 2.55, 2.98, 17.2, -0.36], ["Ta", -0.98, 1, 12, 2.54, 2.96, 17.1, -0.32], ["Ta", 0.93, 1, 13, 2.54, 3.02, 17.3, -0.22], ["Ta", 0.17, 1, 17, 2.8, 3.29, 20.0, 0.02], ["Ta", 0.02, 1, 14, 2.82, 3.08, 19.2, 0.2], ["Ta", -0.95, 1, 14, 2.82, 3.05, 18.4, 0.14], ["Ta", 1.9, 1, 13, 2.55, 3.01, 17.3, -0.15], ["Ta", 1.0, 1, 14, 2.82, 3.08, 19.3, 0.2], ["Ta", -1.75, 1, 14, 2.58, 3.12, 17.7, -0.22], ["Ta", 1.24, 1, 16, 2.79, 3.23, 19.6, 0.05], ["Ta", -1.18, 1, 15, 2.8, 3.18, 19.5, 0.05], ["Ta", -2.73, 1, 14, 2.6, 3.1, 17.8, -0.18], ["Ta", "bulk", null, 14, 2.86, 3.05, 18.0, 0.0]]}, "r²SCAN_other_forms": [{"repeat_in_coincidence_cells": 2, "boundary_energy_J_m2": 1.103, "excess_volume_A3_per_A2": 0.13}, {"repeat_in_coincidence_cells": 1, "boundary_energy_J_m2": 1.139, "excess_volume_A3_per_A2": 0.14}], "r²SCAN_structure": {"about": "The relaxed bicrystal, in Cartesian Å. One boundary lies at z = 13.37, and the other at about 1.", "cell": [[4.674, 0.0, 0.0], [0.0, 11.801, 0.0], [2.337, 1.58, 26.743]], "atoms": ["Ta 3.51 5.82 0.37", "Ta 1.17 3.82 0.52", "Ta 3.51 1.93 0.56", "Ta 3.51 8.66 1.49", "Ta 1.17 6.84 1.52", "Ta 1.17 10.37 1.72", "Ta 3.51 11.81 2.28", "Ta 1.17 1.77 2.50", "Ta 3.51 3.42 2.90", "Ta 1.17 4.91 3.27", "Ta 3.51 6.62 3.51", "Ta 1.17 8.28 3.88", "Ta 3.51 9.82 4.15", "Ta 1.17 11.46 4.48", "Ta 3.51 1.28 4.82", "Ta 1.17 2.86 5.16", "Ta 3.51 4.52 5.51", "Ta 1.17 6.15 5.80", "Ta 3.51 7.75 6.14", "Ta 1.17 9.39 6.47", "Ta 3.51 11.01 6.76", "Ta 1.17 0.79 7.15", "Ta 3.51 2.41 7.44", "Ta 1.17 4.05 7.77", "Ta 3.51 5.65 8.11", "Ta 1.17 7.28 8.40", "Ta 3.51 8.94 8.75", "Ta 1.17 10.52 9.09", "Ta 3.51 12.14 9.43", "Ta 1.17 1.98 9.76", "Ta 3.51 3.52 10.03", "Ta 1.17 5.19 10.40", "Ta 3.51 6.90 10.64", "Ta 1.17 8.38 11.01", "Ta 3.51 10.03 11.41", "Ta 1.17 11.79 11.63", "Ta 3.51 1.43 12.19", "Ta 3.51 4.97 12.39", "Ta 1.17 3.14 12.42", "Ta 1.17 9.87 13.35", "Ta 3.51 7.98 13.39", "Ta 5.84 5.98 13.54", "Ta 3.51 3.30 14.31", "Ta 5.84 1.10 14.37", "Ta 3.51 10.72 14.62", "Ta 5.84 8.20 15.27", "Ta 3.51 6.00 15.39", "Ta 5.84 3.71 15.73", "Ta 3.51 1.32 16.09", "Ta 5.84 10.86 16.34", "Ta 3.51 8.56 16.74", "Ta 5.84 6.20 17.08", "Ta 3.51 3.91 17.37", "Ta 5.84 1.59 17.67", "Ta 3.51 11.08 18.02", "Ta 5.84 8.78 18.37", "Ta 3.51 6.46 18.69", "Ta 5.84 4.11 19.03", "Ta 3.51 1.82 19.35", "Ta 5.84 11.34 19.64", "Ta 3.51 9.00 20.02", "Ta 5.84 6.69 20.33", "Ta 3.51 4.38 20.64", "Ta 5.84 2.04 21.01", "Ta 3.51 11.56 21.31", "Ta 5.84 9.27 21.62", "Ta 3.51 6.92 21.96", "Ta 5.84 4.60 22.29", "Ta 3.51 2.30 22.63", "Ta 5.84 11.79 22.98", "Ta 3.51 9.47 23.29", "Ta 5.84 7.19 23.57", "Ta 3.51 4.82 23.92", "Ta 5.84 2.52 24.31", "Ta 3.51 12.06 24.56", "Ta 5.84 9.67 24.92", "Ta 3.51 7.38 25.26", "Ta 5.84 5.18 25.38", "Ta 3.51 2.66 26.04", "Ta 5.84 12.28 26.29", "Ta 3.51 10.08 26.35"]}, "notes_on_the_results": {"doubts": ["In r²SCAN the cleaved cell is spin-polarised."]}, "run_times": ["search for the boundary's low forms, on the learned potential NEP89 (in LAMMPS) and the learned potential PET-MAD, 2 runs: 371 to 430 s each on 16 vCPUs (AMD EPYC).", "r²SCAN relaxation of the bulk, in our DFT code (1 atoms): 16 s on 16 vCPUs (AMD EPYC).", "r²SCAN relaxation of one form of the boundary, with single points of it and of the perfect crystal, in our DFT code, 2 runs (81 atoms): 676 to 876 s each on 16 vCPUs (AMD EPYC).", "r²SCAN relaxation of one form of the boundary, with single points of it and of the perfect crystal, in our DFT code (160 atoms): 1,413 s on 32 vCPUs (Intel Xeon).", "r²SCAN single points of the bicrystal and the perfect crystal, in our DFT code, 3 runs (81 to 160 atoms): 143 to 279 s each on one H100.", "search for the weakest cut, on the learned potential PET-MAD (81 atoms): 51 s on 16 vCPUs (AMD EPYC).", "r²SCAN relaxation and single point of the cleaved cell, in our DFT code, 4 runs (43 to 81 atoms): 81 to 295 s each on one H100.", "PBEsol relaxation of the bulk, in our DFT code (1 atoms): 15 s on 16 vCPUs (AMD EPYC).", "PBEsol single points of the bicrystal and the perfect crystal, in our DFT code (81 atoms): 71 s on one H100.", "PBEsol single point of the cleaved cell, in our DFT code (81 atoms): 34 s on one H100.", "RPBE relaxation of the bulk, in our DFT code (1 atoms): 19 s on 16 vCPUs (AMD EPYC).", "RPBE single points of the bicrystal and the perfect crystal, in our DFT code (81 atoms): 87 s on one H100.", "RPBE single point of the cleaved cell, in our DFT code (81 atoms): 51 s on one H100.", "search for the perfect crystal's weakest flat cut, on the learned potential PET-MAD (43 atoms): 29 s on 8 vCPUs (AMD EPYC)."]}